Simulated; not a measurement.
{"formula": "Cs2Ba3Cu2Sb2S10", "space_group": "C2/m", "property": "point defect", "of": {"defect": "Br on S's site", "site": ["S", "8j", 0.1677, 0.2554, 0.2267]}, "method": {"name": "HSE06 supercell at one k-point, with the atoms held where r²SCAN+rVV10 left them after a search in PBEsol, and corrected for its size", "program": "VASP 6.6.1, with our DFT code for the band gap and the permittivities, and pydefect 0.10.1 for the correction"}, "notes": ["Charges from +3 to −3 were calculated, in a supercell of 57 atoms whose images lie 9.9 Å apart. There, at one mean-value k-point, away from Γ, VASP relaxed 24 defect structures with PBEsol, and then, with r²SCAN+rVV10, the best at each charge that the defect held. A relaxation stops, often at its first step in the second functional, once it is predicted to gain under 4 meV more in the first or 8 meV in the second, and that gain is counted. One that runs out of steps may have up to 50 meV left. The size correction (after Kumagai and Oba) uses a static permittivity of 10.0 to 14.6 by axis. Of three sites it is on the one that is lowest at a charge of +1, by 0.32 and 0.68 eV in PBEsol. Its other charges were started only there, and on another site its levels may differ.", "VASP then ran HSE06 on six of the defect's structures and on the perfect cell, with the atoms held. Those are the states that were stable in r²SCAN or might become so, and the hybrid hasn't tested any other charge. The valence-band top is the perfect cell's highest level, moved by r²SCAN's step from its k-point to the true top, and the gap of 2.4 eV is HSE06's by our DFT code. These values leave out spin–orbit coupling, which hardly changes the ground state's gap.", "Only the nearest neighbours are listed, so longer bonds may be left out.", "The remaining notes are on the crystal's structure and ground state.", "r²SCAN+rVV10 puts Cu's and Ag's filled d levels too high, so such a compound's gap is typically 0.6 to 1.1 eV too narrow, and can close."], "caution": "Some of these results are doubtful; see the notes after them.", "values": {"host_band_gap_eV": 2.41, "stable_charges": null, "transition_levels": [{"charges": "+1/-1", "above_valence_band_eV": 0.98, "below_conduction_band_eV": 1.44}, {"charges": "-1/-3", "above_valence_band_eV": null, "below_conduction_band_eV": null}]}, "structure": {"cell": {"a": 16.109, "b": 7.41, "c": 9.362, "beta": 116.67}, "sites": [["Cs", "4i", 0.2888, 0, 0.0665], ["Ba", "2a", 0, 0, 0], ["Ba", "4i", 0.1655, 0, 0.5117], ["Cu", "4h", 0, 0.2923, 0.5], ["Sb", "4i", 0.4336, 0, 0.7772], ["S", "4i", 0.3844, 0, 0.4906], ["S", "8j", 0.063, 0.1448, 0.7359], ["S", "8j", 0.1677, 0.2554, 0.2267]], "relaxed_in": "r²SCAN+rVV10", "starting_structure": "a calculated one from the Open Quantum Materials Database"}, "ground_state": {"method": "r²SCAN+rVV10", "program": "our DFT code", "energy_above_hull_meV_per_atom": 0, "magnetic_order": "none"}, "notes_on_the_results": {"notes": ["The study in r²SCAN has these doubts. At a charge of −3, but for the move of the conduction-band bottom to HSE06's, electrons are bound hardly more deeply than in the perfect crystal, if at all, and may lie on the host. So that charge isn't counted. Whether a charge more negative than −1 is stable isn't known, since that turns on an energy that this method can't give. The hybrid ran only on its structures, so a level beside a charge of −3 isn't settled here either.", "As the Fermi level rises through the gap, the defect's charge seems to go from +1 to −1, then −3. (+1/−1) lies 0.98 eV above the valence-band top and 1.44 eV below the conduction-band bottom. It takes more than one electron at once (negative U), and there the charge 0 lies 0.12 eV higher. (−1/−3) isn't settled, and came out 1.67 eV above the valence-band top and 0.74 eV below the conduction-band bottom. It takes more than one electron at once (negative U), and there the charge −2 lies 0.20 eV higher.", "Counting from the valence-band top, the study from r²SCAN+rVV10's energies, in the same gap, has (+1/−1) at 0.94 eV; (−1/−3) at 1.53 eV. Not all of that study's levels are settled.", "At a charge of +1, it has 1 Sb at 2.96 Å, 3 Ba at 3.30 to 3.44 Å and 2 Cs at 3.54 to 3.59 Å, where S had 1 Sb at 2.43 Å, 3 Ba at 3.20 to 3.28 Å and 2 Cs at 3.50 to 3.61 Å. At a charge of −1, it has 1 Sb at 3.14 Å, 3 Ba at 3.28 to 3.38 Å, 2 Cs at 3.37 to 3.55 Å and 4 S at 3.57 to 3.72 Å, where S had 1 Sb at 2.43 Å, 3 Ba at 3.20 to 3.28 Å, 2 Cs at 3.50 to 3.61 Å and 4 S at 3.60 to 3.79 Å, and lies 0.3 Å off the site. At a charge of −3, it has 1 Sb at 3.14 Å, 3 Ba at 3.28 to 3.64 Å, 2 Cs at 3.42 to 3.66 Å and 4 S at 3.53 to 3.77 Å, where S had 1 Sb at 2.43 Å, 3 Ba at 3.20 to 3.28 Å, 2 Cs at 3.50 to 3.61 Å and 2 S at 3.61 Å, and lies 0.3 Å off the site.", "HSE06 often makes so wide a gap too narrow, by a few tenths of an eV or, in the widest, by over 2 eV, so levels may lie further from one edge or both than is given, and one just inside the true gap may be missed."], "on_the_method": {"known_error": "Twenty donors' levels were 0.13 eV from measured ones on average, but the eight deeper than 0.1 eV were 0.3 off and the worst 1.2."}}, "run_times": {"this_property": ["Our DFT code, r²SCAN single point (19 atoms, 3×3×3 k-mesh): 12 s on 4 vCPUs (AMD EPYC).", "Our DFT code, r²SCAN single point (19 atoms, 100 k-points): 11 s on 16 vCPUs (AMD EPYC).", "Our DFT code, r²SCAN single point with band energies, 3 runs (19 atoms, 3×3×3 k-mesh): from 11 s (bands at 17 k-points) to 16 s (bands at 68 k-points) on 16 vCPUs (AMD EPYC), summing to 41 s.", "Our DFT code, HSE06 single point with band energies (19 atoms, 3×3×3 k-mesh, bands at 3 k-points): 3.1 min on 16 vCPUs (AMD EPYC).", "Our DFT code, r²SCAN single point with band energies (19 atoms, 36 k-points, bands at 4 k-points): 32 s on 4 vCPUs (Intel Xeon).", "Our DFT code, r²SCAN DFPT Γ-point phonons, permittivity and Born charges with their ground state (19 atoms, 36 k-points, further k-points of its own for the field's response): 64 s on 16 vCPUs (AMD EPYC).", "pydefect, finite-size charge corrections, 44 runs: 2 to 4 s each on 4 vCPUs, summing to 1.8 min.", "Its runs, timed or not, include those on the perfect crystal, and the semilocal search for the defect's structures."]}}